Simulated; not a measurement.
{"formula": "La3Ni7Ge4", "space_group": "C2/m", "property": "electric field gradients and quadrupole couplings", "method": {"name": "r²SCAN", "program": "our DFT code", "known_error": "In our tests on 74 crystals, 83 quadrupole couplings of various elements lay typically 10% from the measured ones, and within 25% four times in five, though small ones can be far off."}, "notes": ["The gradients are for atoms at rest. Vzz is the tensor's principal value of largest size. A coupling is the size of eQVzz/h, for the isotope's tabulated quadrupole moment Q (Stone, IAEA, INDC(NDS)-0833, 2021). A site's number counts its element's sites in the structure's order.", "The gradient at Ni1, Ni2, Ni3 and Ni4 is less sure than the known error says. In our repeats of gradients over 0.3 × 10²¹ V/m² that passed our other checks, our DFT code's and VASP's sizes differed by over a quarter at 17 of 48 sites of Ni and 12 of 44 of Ir, against 4% of all others."], "caution": "Some of these results are doubtful; see the notes after them.", "values": {"sites": {"La1": {"Vzz_1e21_V_per_m2": -7.86, "asymmetry": 0.36, "Vzz_axis": "towards a neighbouring Ge", "isotope": "139La", "quadrupole_coupling_size_MHz": 39.2, "highest_NQR_line_MHz": 8.28}, "La2": {"Vzz_1e21_V_per_m2": 3.22, "asymmetry": 0.59, "Vzz_axis": "along c", "isotope": "139La", "quadrupole_coupling_size_MHz": 16.0, "highest_NQR_line_MHz": 3.31}, "Ni1": {"Vzz_1e21_V_per_m2": -1.56, "asymmetry": 0.7, "isotope": "61Ni", "quadrupole_coupling_size_MHz": 6.12, "highest_NQR_line_MHz": 3.3}, "Ni2": {"Vzz_1e21_V_per_m2": -4.67, "asymmetry": 0.81, "isotope": "61Ni", "quadrupole_coupling_size_MHz": 18.3, "highest_NQR_line_MHz": 10.1}, "Ni3": {"Vzz_1e21_V_per_m2": -5.08, "asymmetry": 0.88, "isotope": "61Ni", "quadrupole_coupling_size_MHz": 19.9, "highest_NQR_line_MHz": 11.2}, "Ni4": {"Vzz_1e21_V_per_m2": -1.91, "asymmetry": 0.96, "isotope": "61Ni", "quadrupole_coupling_size_MHz": 7.47, "highest_NQR_line_MHz": 4.28}, "Ge1": {"Vzz_1e21_V_per_m2": -5.93, "asymmetry": 0.96, "isotope": "73Ge", "quadrupole_coupling_size_MHz": 28.1, "highest_NQR_line_MHz": 4.31}, "Ge2": {"Vzz_1e21_V_per_m2": -8.15, "asymmetry": 0.42, "isotope": "73Ge", "quadrupole_coupling_size_MHz": 38.6, "highest_NQR_line_MHz": 6.35}}}, "structure": {"cell": {"a": 14.661, "b": 4.026, "c": 9.322, "beta": 121.35}, "sites": [["La", "2a", 0, 0, 0], ["La", "4i", 0.3084, 0, 0.3359], ["Ni", "2c", 0, 0, 0.5], ["Ni", "4i", 0.1224, 0, 0.8358], ["Ni", "4i", 0.3577, 0, 0.7595], ["Ni", "4i", 0.5101, 0, 0.7149], ["Ge", "4i", 0.0985, 0, 0.3698], ["Ge", "4i", 0.3223, 0, 0.9915]], "relaxed_in": "r²SCAN", "starting_structure": "a calculated one from the Alexandria database"}, "ground_state": {"method": "r²SCAN", "program": "our DFT code", "energy_above_hull_meV_per_atom": 88, "magnetic_order": "none"}, "notes_on_the_results": {"notes": ["At Ni1, Ni2, Ni3, Ni4, Ge1 and Ge2, a coarser mesh of k-points may change the gradient by up to a quarter, or by 0.04 × 10²¹ V/m² where it is small.", "Where the asymmetry is near 1, Vzz's sign and axis say little.", "The remaining notes are on the crystal's structure and ground state.", "The crystal's relaxation moved far from the starting structure."]}, "run_times": {"this_property": ["Our DFT code, r²SCAN single point with electric field gradients, 2 runs (14 atoms): 19 s (384 k-points) and 28 s (882 k-points) on 16 vCPUs (AMD EPYC)."]}}